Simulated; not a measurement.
{"title": "Ge dissolved in Ti₅Si₃", "series": ["Ge in silicides, between the sites", "Ge in silicides, on a metal's site", "Ge in silicides, on a non-metal's site", "Guests in Ti₅Si₃, between the sites", "Guests in Ti₅Si₃, on the Si site", "Guests in Ti₅Si₃, on the Ti site"], "method": "Plane-wave PAW DFT in our DFT code, in a neutral periodic cell of the ideal crystal, of fixed size, at 0 K, with no zero-point energy or spin–orbit coupling. The learned potential PET-OMat-S 1.0 proposed starting structures, and gives none of the values. r²SCAN relaxed them with quicker settings: a 2×2×2 k-mesh, a smearing of 0.2 eV, coarser grids, larger cores for a host's late metals, and plane waves that fade out around 390 eV. r²SCAN's energies are single points at those structures, on a 5×5×5 mesh (interpolated from a coarser one) with that cutoff at 390 eV and a search for lower electronic and magnetic states, and are extrapolated from a smearing of 0.1 eV to none. PBEsol, RPBE and optB86b-vdW gave single points on the coarse mesh, with spin only where r²SCAN has moments and with those structures stretched to each one's own lattice, and take r²SCAN's correction for the mesh.", "definitions": "A solution energy is that of putting one guest atom in the crystal, and is positive where that costs energy. The guest comes from diamond-cubic Ge. A removed host atom goes to a reservoir at either of two limits. Each is where the host meets that pure element (hexagonal close-packed Ti; diamond-cubic Si) or, if that comes first, where the other element's vacancies cost nothing. Each method has its own limits, which are named as in r²SCAN. These are outer bounds, which ignore antisites, the host's other compounds and any that the guest would form. A relaxation volume is by how much the defect would swell the crystal at a fixed shape (which the bulk modulus also assumes), from the cell's pressure. The strain energy is roughly what that swelling would take off the solution energy, and hasn't been taken off. A route's highest saddle includes the making of any vacancy, and so is its activation energy in equilibrium, along its easiest direction. Routes and sites that aren't listed aren't compared, and may be lower.", "known_errors": "These solution energies haven't been checked against measurements. Interstitials' barriers in compounds haven't been checked against measurements. In compounds, activation energies were on average 51% off the measured ones, and 9 of 10 were too high. That misses our mark for the values. In tests, a final mesh 1.6 times as dense moved 9 solution energies by 0.03 eV on average (0.9% of their size, and 0.06 eV at most). Cells of twice the size moved 15 solution energies by 0.05 eV on average (1.4% of their size, and 0.19 eV at most). VASP in our DFT code's place moved 9 solution energies by 0.01 eV on average (0.3% of their size, and 0.03 eV at most).", "doubts": ["Some of these results are doubtful; see the notes after them."], "host": {"name": "Ti₅Si₃", "structure": "Mn₅Si₃ type", "space_group": "P6_3/mcm (193)", "r²SCAN lattice constants, Å": [7.444, 7.444, 5.113], "r²SCAN bulk modulus, GPa": 148, "supercell": "144 sites, at least 12.89 Å from their images", "formation energy, eV per atom": {"r²SCAN": -0.81, "PBEsol": -0.84, "RPBE": -0.75, "optB86b-vdW": -0.78}, "r²SCAN chemical potentials, in eV from the pure elements'": {"Ti-rich": {"Ti": 0.0, "Si": -2.17}, "Si-rich": {"Ti": -1.3, "Si": 0.0}}}, "sites": {"on the Ti site": {"solution energy, eV": {"against pure Ti": {"r²SCAN": 2.35, "PBEsol": 1.94, "RPBE": 2.09, "optB86b-vdW": 2.07}, "Ti-rich": {"r²SCAN": 2.35, "PBEsol": 1.94, "RPBE": 2.09, "optB86b-vdW": 2.07}, "Si-rich": {"r²SCAN": 1.05, "PBEsol": 0.6, "RPBE": 0.89, "optB86b-vdW": 0.83}}, "agreement": "r²SCAN, PBEsol, RPBE and optB86b-vdW put its value against pure Ti from 1.94 to 2.35 eV, a spread of 17% of r²SCAN's value.", "in r²SCAN": {"guest's nearest atoms' distances, Å": {"Ti": [2.49, 2.49, 3.12, 3.12, 3.12, 3.13, 3.13, 3.13], "Si": [2.69, 2.7, 2.7, 2.7, 2.7, 2.7]}, "guest's moment, μB": 0.0, "relaxation volume, Å³": -0.5, "those distances in the perfect crystal, Å": {"Ti": [2.56, 2.56, 3.12, 3.12, 3.12, 3.12, 3.12, 3.12], "Si": [2.63, 2.63, 2.63, 2.63, 2.63, 2.63]}, "guest's distance from the site, Å": 0.0, "largest move of a host atom, Å": 0.07, "strain energy of the fixed cell, eV": 0.0, "atoms around the guest (x y z from it, Å)": "Ti 0.00 0.00 2.49; Ti 0.00 0.00 -2.49; Si 0.81 2.20 1.33; Si 2.31 -0.39 -1.33; Si -0.82 2.20 -1.33; Si 1.49 -1.81 1.33; Si -1.50 -1.81 -1.33; Si -2.31 -0.40 1.33; Ti 2.80 0.53 1.28; Ti 1.86 2.16 -1.28; Ti -1.86 2.16 1.28; Ti -2.81 0.53 -1.28; Ti 0.94 -2.70 -1.28; Ti -0.94 -2.70 1.28", "each Wyckoff site's energy over the lowest, with the quicker settings, eV": [["4d", 0.0], ["6g", 0.39]]}}, "on the Si site": {"solution energy, eV": {"against pure Si": {"r²SCAN": 0.15, "PBEsol": 0.17, "RPBE": 0.23, "optB86b-vdW": 0.13}, "Ti-rich": {"r²SCAN": -2.03, "PBEsol": -2.07, "RPBE": -1.77, "optB86b-vdW": -1.94}, "Si-rich": {"r²SCAN": 0.15, "PBEsol": 0.17, "RPBE": 0.23, "optB86b-vdW": 0.13}}, "agreement": "r²SCAN, PBEsol, RPBE and optB86b-vdW put its value against pure Si from 0.13 to 0.23 eV, a spread of 67% of r²SCAN's value.", "in r²SCAN": {"guest's nearest atoms' distances, Å": {"Ti": [2.58, 2.58, 2.65, 2.65, 2.65, 2.65, 2.7, 2.79, 2.79], "Si": [3.04, 3.05]}, "guest's moment, μB": 0.0, "relaxation volume, Å³": 1.8, "those distances in the perfect crystal, Å": {"Ti": [2.56, 2.56, 2.63, 2.63, 2.63, 2.63, 2.66, 2.77, 2.77], "Si": [3.02, 3.02]}, "guest's distance from the site, Å": 0.01, "largest move of a host atom, Å": 0.03, "strain energy of the fixed cell, eV": 0.0, "atoms around the guest (x y z from it, Å)": "Ti -0.42 -2.54 0.00; Ti 2.41 -0.90 0.00; Ti 1.46 1.80 -1.28; Ti -2.29 -0.37 -1.28; Ti -2.28 -0.37 1.29; Ti 1.46 1.80 1.29; Ti -1.35 2.33 0.00; Ti 0.52 -0.91 -2.59; Ti 0.52 -0.91 2.59; Si -0.81 1.41 -2.57; Si -0.81 1.41 2.58"}}, "added, as an interstitial": {"solution energy, eV": {"r²SCAN": -0.1, "PBEsol": -0.36, "RPBE": -0.08, "optB86b-vdW": -0.31}, "agreement": "r²SCAN, PBEsol, RPBE and optB86b-vdW put it from -0.36 to -0.08 eV, a spread of 280% of r²SCAN's value.", "in r²SCAN": {"form": "The guest is on a site of Si, 0.02 Å from its centre. An atom of Si (3.2 Å from the guest) lies off the sites, 2.41 Å from an atom of Ti.", "guest's nearest atoms' distances, Å": {"Ti": [2.61, 2.61, 2.64, 2.64, 2.64, 2.65, 2.69, 2.82, 2.86], "Si": [3.01, 3.04, 3.2]}, "guest's moment, μB": 0.0, "relaxation volume, Å³": 14.6, "atoms around the guest (x y z from it, Å)": "Ti 2.47 -0.84 0.10; Ti -0.51 -2.56 0.10; Ti 1.47 1.77 -1.29; Ti -2.27 -0.39 -1.29; Ti 1.48 1.77 1.28; Ti -2.28 -0.40 1.28; Ti -1.35 2.33 0.00; Ti 0.54 -0.93 2.60; Ti 0.48 -0.84 -2.70; Si -0.80 1.39 2.56; Si -0.81 1.41 -2.57; Si 1.46 -2.54 -1.29", "strain energy of the fixed cell, eV": 0.04}}}, "compared": {"Ti-rich": {"lowest of these sites": {"r²SCAN": "Si site", "PBEsol": "Si site", "RPBE": "Si site", "optB86b-vdW": "Si site"}, "each route's highest saddle over the guest on its lowest site, eV": {"as an interstitial": {"r²SCAN": 4.42, "PBEsol": 4.17, "RPBE": 4.1, "optB86b-vdW": 4.04}, "by Ti vacancies": {"r²SCAN": 9.35, "PBEsol": 9.13, "RPBE": 8.51, "optB86b-vdW": 8.86}}, "lowest of these routes": {"r²SCAN": "as an interstitial", "PBEsol": "as an interstitial", "RPBE": "as an interstitial", "optB86b-vdW": "as an interstitial"}}, "Si-rich": {"lowest of these sites": {"r²SCAN": "interstitial", "PBEsol": "interstitial", "RPBE": "interstitial", "optB86b-vdW": "interstitial"}, "each route's highest saddle over the guest on its lowest site, eV": {"as an interstitial": {"r²SCAN": 2.5, "PBEsol": 2.47, "RPBE": 2.41, "optB86b-vdW": 2.42}, "by Ti vacancies": {"r²SCAN": 4.82, "PBEsol": 4.74, "RPBE": 4.41, "optB86b-vdW": 4.75}}, "lowest of these routes": {"r²SCAN": "as an interstitial", "PBEsol": "as an interstitial", "RPBE": "as an interstitial", "optB86b-vdW": "as an interstitial"}}}, "notes_on_the_results": {"doubts": ["The route by Ti vacancies has doubts, which its own record lists."]}, "run_times": ["r²SCAN relaxation of the perfect supercell, in our DFT code (144 atoms): 132 s on 16 vCPUs (AMD EPYC).", "r²SCAN single points at the full cutoff, on the fine mesh with a search for lower electronic states, and on the coarse mesh, in our DFT code, 7 runs (144 to 145 atoms): 1,320 to 4,611 s each on 32 vCPUs (AMD EPYC, Intel Xeon).", "single points in PBEsol, RPBE, optB86b-vdW, in our DFT code, 4 runs (144 to 145 atoms): 211 to 1,110 s each on 8 vCPUs (AMD EPYC).", "relaxations of a reference crystal or molecule in each functional, in our DFT code, 8 runs (2 to 16 atoms): 5 to 34 s each on 8 vCPUs (AMD EPYC).", "a search for single sites' forms with the learned potential PET-OMat-S 1.0, which only proposes structures, 2 runs (144 atoms): 37 to 146 s each on 4 vCPUs (Intel Xeon).", "r²SCAN relaxations of one site, in our DFT code, 2 runs (144 atoms): 125 to 645 s each on 8 vCPUs (AMD EPYC, Intel Xeon).", "a search for forms and paths with the learned potential PET-OMat-S 1.0, which only proposes structures, 2 runs (145 atoms): 1,770 to 2,971 s each on 8 vCPUs (AMD EPYC, Intel Xeon).", "a stretch of the search for the lowest path, which is many r²SCAN relaxations and elastic bands, in our DFT code, 4 runs (145 atoms): 3 to 3,057 s each on 16 vCPUs (AMD EPYC, AMD EPYC 9755, Intel Xeon)."]}